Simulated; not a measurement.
{"formula": "Li2In", "space_group": "Cmcm", "property": "electric field gradients and quadrupole couplings", "method": {"name": "r²SCAN", "program": "dft", "known_error": "In our tests on 74 crystals, 83 quadrupole couplings of various elements lay typically 10% from the measured ones, and within 25% four times in five, though small ones can be far off."}, "notes": ["The gradients are for atoms at rest. Vzz is the tensor's principal value of largest size. A coupling is the size of eQVzz/h, for the isotope's tabulated quadrupole moment Q (Stone, IAEA, INDC(NDS)-0833, 2021). A site's number counts its element's sites in the structure's order.", "Spin–orbit coupling is left out, which can move the gradients at and beside In. In our tests it moved some heavy elements' by next to nothing, and Bi's in Bi₂Se₃ by over half."], "caution": "Some of these results are doubtful; see the notes after them.", "structure": {"cell": {"a": 4.736, "b": 9.968, "c": 4.724}, "sites": [["Li", "4c", 0, 0.0895, 0.25], ["Li", "4c", 0, 0.7422, 0.25], ["In", "4c", 0, 0.4132, 0.25]], "relaxed_in": "r²SCAN", "starting_structure": "a calculated one from the Materials Project"}, "values": {"sites": {"Li1": {"Vzz_1e21_V_per_m2": 0.02}, "Li2": {"Vzz_1e21_V_per_m2": -0.01}, "In": {"Vzz_1e21_V_per_m2": 4.66, "asymmetry": 0.2, "Vzz_axis": "along a", "isotope": "115In", "quadrupole_coupling_size_MHz": 87.0, "highest_NQR_line_MHz": 14.5}}}, "ground_state": {"method": "r²SCAN", "program": "dft", "energy_above_hull_meV_per_atom": 0, "magnetic_order": "none"}, "notes_on_the_results": {"notes": ["At In, a coarser mesh of k-points changes the gradient by 6%.", "By Löwdin's projections, In's p orbital along the axis of Vzz holds 1.01 electrons, and the two across it 0.94 each on average. These counts move charge from anions to cations, so they compare only between sites with like neighbours, and to about 0.03 electron. In our tests an imbalance of under 0.2 electron followed the gradient poorly.", "At Li1 and Li2, a coarser mesh of k-points may change the gradient by up to a quarter, or by 0.04 × 10²¹ V/m² where it is small.", "At Li1 the asymmetry comes out as 0.34, and 7Li's coupling and highest NQR line as 0.019 and 0.01 MHz. Only Vzz is given as a value, and it shows only that the gradient is near zero, since in a metal so small a one may be mostly the k-mesh's noise.", "At Li2 the asymmetry comes out as 0.61, and 7Li's coupling and highest NQR line as 0.012 and 0.006 MHz. Only Vzz is given as a value, and it shows only that the gradient is near zero, since in a metal so small a one may be mostly the k-mesh's noise.", "The remaining notes are on the crystal's structure and ground state.", "Learned potentials relaxed some other structures of this formula and put them higher, and DFT didn't calculate them, so one may still be lower."]}, "run_times": {"this_property": ["r²SCAN single point with electric field gradients, 2 runs (6 atoms): 6 s (1,800 k-points) and 7 s (3,456 k-points) on 16 vCPUs (AMD EPYC).", "r²SCAN single point (6 atoms, 864 k-points): 37 s on 4 vCPUs (Intel Xeon).", "Together these used 5.9 vCPU-minutes."]}}